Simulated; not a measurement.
{"formula": "La2HfPt3Ge4", "space_group": "P-4m2", "property": "plasma frequency and Fermi velocity", "method": {"name": "r²SCAN", "program": "The DFT code and BoltzTraP2 26.3.1", "known_error": "In our tests on 28 metals, its plasma frequencies missed the measured ones by 13% in the median and were mostly too high, most of all in the magnets Fe and FeSn, at 1.7 and 2.6 times the measured."}, "notes": ["BoltzTraP2 interpolated the bands from 252 irreducible k-points. The sums over the Fermi surface are at 300 K, without spin–orbit coupling. The plasma frequency is Drude's, unscreened. All electrons are taken to have one mean free path λ, which isn't calculated. Correlations that make electrons heavier are left out."], "values": {"plasma_frequency_eV": 3.13, "rms_fermi_velocity_1e5_m_per_s": 4.34, "resistivity_times_mean_free_path_1e-16_ohm_m2": 25.8, "lowest_plasma_frequency_eV": 1.08, "highest_plasma_frequency_eV": 3.76, "resistivity_times_mean_free_path_along_best_axis_1e-16_ohm_m2": 18.6, "resistivity_times_mean_free_path_along_worst_axis_1e-16_ohm_m2": 113}, "structure": {"cell": {"a": 4.319, "c": 10.851}, "sites": [["La", "2g", 0, 0.5, 0.2653], ["Hf", "1a", 0, 0, 0], ["Pt", "1b", 0.5, 0.5, 0], ["Pt", "2g", 0, 0.5, 0.618], ["Ge", "1c", 0.5, 0.5, 0.5], ["Ge", "1d", 0, 0, 0.5], ["Ge", "2g", 0, 0.5, 0.8519]], "relaxed_in": "r²SCAN", "starting_structure": "a calculated one from the Alexandria database"}, "ground_state": {"method": "r²SCAN", "program": "dft", "energy_above_hull_meV_per_atom": 71, "magnetic_order": "none"}, "notes_on_the_results": {"notes": ["The plasma frequency is 3.76 eV in the ab plane and 1.08 along c, with a root mean square of 3.13. On their own k-mesh, these sums have 0.40 states per eV and atom at the Fermi level.", "The resistivity times λ is 18.6 × 10⁻¹⁶ Ω m² in the ab plane and 113 along c, with a harmonic mean of 25.8."]}, "run_times": {"this_property": ["r²SCAN single point with band energies (10 atoms, 256 k-points, bands at 50 k-points): 20 s on 4 vCPUs (AMD EPYC).", "r²SCAN single point with band energies, 4 runs (10 atoms, 256 k-points): from 19 s (bands at 105 k-points) to 51 s (bands at 320 k-points) on 16 vCPUs (Intel Xeon), summing to 2.4 min.", "BoltzTraP2, band interpolation and Boltzmann transport, 3 runs (10 atoms, 6 bands): from 3 s (50 irreducible k-points) to 4 s (105 irreducible k-points) on 4 vCPUs (AMD EPYC), summing to 10 s.", "Together these used 40 vCPU-minutes."]}}